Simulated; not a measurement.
{"series": "Core levels after a step on hydroxylated α-Al₂O₃(0001), with 15.3 bridging OH per nm²: first AlL₃ binds at O–H and loses L as HL; and in this step the grafted group loses L as HL to another O–H", "what_changes": "the ligand L", "about": "These values are gathered from the members' own records, and the series may have further members that aren't given here. A pair of members is compared in the methods that have both. The methods disagree on it if two put it in opposite orders, each by more than any stated margin, and it's otherwise too close to tell if one is within that margin. Signs are counted likewise. A percentage is null where the mean size is within the margin. Agreement between methods doesn't show that they're right.", "quantities": [{"quantity": "Al 2p3/2 binding energy from the clean face's vacuum level, in eV", "methods_and_checks": ["Plane-wave PAW DFT in VASP 6.6.1, as the difference of total energies with and without a core hole, corrected on a surface for the hole's periodic images. Each functional takes the same structure, which r²SCAN+rVV10 in our DFT code relaxed, mostly from a learned potential's proposal. Each element's binding energies are tied to one measured line, so the functionals' agreement on their size shows little, and it's their changes between members that test them. The runs have a frozen core, and on our test molecules r²SCAN's 2p shifts of Al, Si, P and S were on average 6 to 7% larger than all-electron PySCF's, by up to 0.6 eV, and some metals' were off by as large a share or more. A small shift whose initial- and final-state parts nearly cancel can be off by a larger one. A member with unlike atoms of an element gives the sort that its note names. Unless the quantity names an element, that atom can be of another element from one member to the next, as the one that binds comes first. Outside metals each face has its own zero, its vacuum level, so a change of binding energy between faces includes that of their potentials, and spectra wouldn't show it as it stands. Members can differ in their site and coverage, and their own records have the known errors."], "members": [{"member": "Br", "note": "2p3/2 of Al in AlBr, bonded to Br, and to 3 O of the surface; its sort is unchecked against measurements", "r²SCAN": 77.88, "HSE06": 77.82, "PBEsol": 77.71}, {"member": "Et", "note": "2p3/2 of Al in C2H5Al, bonded to C, and to 3 O of the surface; its sort is unchecked against measurements", "r²SCAN": 77.14, "HSE06": 77.08, "PBEsol": 77.02}, {"member": "Me", "note": "2p3/2 of Al in CH3Al, bonded to C, and to 3 O of the surface; its sort is unchecked against measurements", "r²SCAN": 77.25, "HSE06": 77.19, "PBEsol": 77.13}], "agreement": {"margin": 0.1, "all methods": {"on_each_member's_sign": {"agree": 3, "disagree": 0}, "on_each_pair's_order": {"agree": 3, "disagree": 0}}, "HSE06 against r²SCAN": {"on_each_member's_sign": {"agree": 3, "disagree": 0}, "on_each_pair's_order": {"agree": 3, "disagree": 0}, "mean_difference": -0.06, "mean_absolute_difference_as_percent_of_the_mean_size": 0.1, "mean_absolute_difference_in_changes_between_members_as_percent_of_their_mean_size": 0.0}, "PBEsol against r²SCAN": {"on_each_member's_sign": {"agree": 3, "disagree": 0}, "on_each_pair's_order": {"agree": 3, "disagree": 0}, "mean_difference": -0.137, "mean_absolute_difference_as_percent_of_the_mean_size": 0.2, "mean_absolute_difference_in_changes_between_members_as_percent_of_their_mean_size": 6.8}}}, {"quantity": "shift from the substrate's own line, of a surface atom that the species has changed, in eV", "methods_and_checks": ["Plane-wave PAW DFT in VASP 6.6.1, as the difference of total energies with and without a core hole, corrected on a surface for the hole's periodic images. Each functional takes the same structure, which r²SCAN+rVV10 in our DFT code relaxed, mostly from a learned potential's proposal. Each element's binding energies are tied to one measured line, so the functionals' agreement on their size shows little, and it's their changes between members that test them. The runs have a frozen core, and on our test molecules r²SCAN's 2p shifts of Al, Si, P and S were on average 6 to 7% larger than all-electron PySCF's, by up to 0.6 eV, and some metals' were off by as large a share or more. A small shift whose initial- and final-state parts nearly cancel can be off by a larger one. A member with unlike atoms of an element gives the sort that its note names. Unless the quantity names an element, that atom can be of another element from one member to the next, as the one that binds comes first. Outside metals each face has its own zero, its vacuum level, so a change of binding energy between faces includes that of their potentials, and spectra wouldn't show it as it stands. Members can differ in their site and coverage, and their own records have the known errors."], "members": [{"member": "Br", "note": "1s of surface O bonded to 2 Al, and to Al of the species; its sort is unchecked against measurements", "r²SCAN": -0.12, "HSE06": -0.12, "PBEsol": -0.12}, {"member": "Et", "note": "1s of surface O bonded to 2 Al, and to Al of the species; its sort is unchecked against measurements", "r²SCAN": -0.17, "HSE06": -0.17, "PBEsol": -0.18}, {"member": "Me", "note": "1s of surface O bonded to 2 Al, and to Al of the species; its sort is unchecked against measurements", "r²SCAN": -0.17, "HSE06": -0.17, "PBEsol": -0.17}], "agreement": {"margin": 0.1, "all methods": {"on_each_member's_sign": {"agree": 3, "disagree": 0}, "on_each_pair's_order": {"agree": 0, "disagree": 0, "too_close_to_tell": 3}}, "HSE06 against r²SCAN": {"on_each_member's_sign": {"agree": 3, "disagree": 0}, "on_each_pair's_order": {"agree": 0, "disagree": 0, "too_close_to_tell": 3}, "mean_difference": 0.0, "mean_absolute_difference_as_percent_of_the_mean_size": 0.0, "mean_absolute_difference_in_changes_between_members_as_percent_of_their_mean_size": null}, "PBEsol against r²SCAN": {"on_each_member's_sign": {"agree": 3, "disagree": 0}, "on_each_pair's_order": {"agree": 0, "disagree": 0, "too_close_to_tell": 3}, "mean_difference": -0.00333, "mean_absolute_difference_as_percent_of_the_mean_size": 2.2, "mean_absolute_difference_in_changes_between_members_as_percent_of_their_mean_size": null}}}, {"quantity": "C 1s binding energy from the clean face's vacuum level, in eV", "methods_and_checks": ["Plane-wave PAW DFT in VASP 6.6.1, as the difference of total energies with and without a core hole, corrected on a surface for the hole's periodic images. Each functional takes the same structure, which r²SCAN+rVV10 in our DFT code relaxed, mostly from a learned potential's proposal. Each element's binding energies are tied to one measured line, so the functionals' agreement on their size shows little, and it's their changes between members that test them. The runs have a frozen core, and on our test molecules r²SCAN's 2p shifts of Al, Si, P and S were on average 6 to 7% larger than all-electron PySCF's, by up to 0.6 eV, and some metals' were off by as large a share or more. A small shift whose initial- and final-state parts nearly cancel can be off by a larger one. A member with unlike atoms of an element gives the sort that its note names. Unless the quantity names an element, that atom can be of another element from one member to the next, as the one that binds comes first. Outside metals each face has its own zero, its vacuum level, so a change of binding energy between faces includes that of their potentials, and spectra wouldn't show it as it stands. Members can differ in their site and coverage, and their own records have the known errors."], "members": [{"member": "Et", "note": "1s of C in C2H5Al, bonded to 2 H, C and Al; its sort is unchecked against measurements", "r²SCAN": 287.8, "HSE06": 287.85, "PBEsol": 287.93}, {"member": "Me", "note": "1s of C in CH3Al, bonded to 3 H and Al; its sort is unchecked against measurements", "r²SCAN": 287.77, "HSE06": 287.81, "PBEsol": 287.86}], "agreement": {"margin": 0.1, "all methods": {"on_each_member's_sign": {"agree": 2, "disagree": 0}, "on_each_pair's_order": {"agree": 0, "disagree": 0, "too_close_to_tell": 1}}, "HSE06 against r²SCAN": {"on_each_member's_sign": {"agree": 2, "disagree": 0}, "on_each_pair's_order": {"agree": 0, "disagree": 0, "too_close_to_tell": 1}, "mean_difference": 0.045, "mean_absolute_difference_as_percent_of_the_mean_size": 0.0, "mean_absolute_difference_in_changes_between_members_as_percent_of_their_mean_size": null}, "PBEsol against r²SCAN": {"on_each_member's_sign": {"agree": 2, "disagree": 0}, "on_each_pair's_order": {"agree": 0, "disagree": 0, "too_close_to_tell": 1}, "mean_difference": 0.11, "mean_absolute_difference_as_percent_of_the_mean_size": 0.0, "mean_absolute_difference_in_changes_between_members_as_percent_of_their_mean_size": null}}}]}